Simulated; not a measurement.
{"formula": "CsMnCl3", "space_group": "Pm-3m", "property": "altermagnetism and spin splitting", "method": {"name": "r²SCAN+U+rVV10 (U = 1.7 eV on Mn)", "program": "dft", "known_error": "Its classing of a given order agreed with a second analysis for all 137 antiferromagnets in our tests, so it is as sure as the calculated order and structure."}, "notes": ["In the calculated order, spins are opposed in all of the Mn–Mn pairs at 5.09 Å and in none at 7.20 Å. The real crystal's pattern can be another.", "The remaining notes are on the crystal's structure and ground state.", "In our tests on five chlorides and bromides, the gap in r²SCAN with a U was up to 1.5 eV too narrow.", "r²SCAN+U+rVV10 can choose the wrong magnetic order, or give one to a crystal that really has none."], "values": {"is_altermagnet": false, "largest_spin_moment_within_a_sphere_μB": 4.48}, "structure": {"cell": {"a": 5.093}, "sites": [["Cs", "1a", 0, 0, 0], ["Mn", "1b", 0.5, 0.5, 0.5], ["Cl", "3c", 0, 0.5, 0.5]], "relaxed_in": "r²SCAN+U+rVV10 (U = 1.7 eV on Mn)", "starting_structure": "a calculated one from the Materials Cloud three-dimensional crystals database, as copied in the data set Massive Atomic Diversity"}, "ground_state": {"method": "r²SCAN+U+rVV10", "program": "dft", "energy_above_hull_meV_per_atom": 0, "magnetic_order": "antiferromagnetic"}, "notes_on_the_results": {"notes": ["It isn't an altermagnet, since a translation takes one spin's atoms to the other's, which makes the two spins' bands the same at every k-point. None of the orders that were searched is one."]}}